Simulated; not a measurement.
{"formula": "RbBaScSi3O9", "space_group": "P2_1/c", "property": "point defect", "of": {"defect": "Ba vacancy"}, "method": {"name": "HSE06 supercell at one k-point, with the atoms held where r²SCAN left them after a search in PBEsol, and corrected for its size", "program": "VASP 6.6.1, with our DFT code for the band gap and the permittivities, and pydefect 0.10.1 for the correction", "known_error": "This sort of defect wasn't checked systematically, but donors' levels deeper than 0.1 eV were 0.3 eV from measured ones on average, and anion vacancies' 0.5 eV; it binds localised holes less deeply than our study in r²SCAN, by up to 2 eV in the widest gaps."}, "notes": ["Charges from +2 to −2 were calculated, in a supercell of 120 atoms whose images lie 12.4 Å apart. There, at one mean-value k-point, away from Γ, VASP relaxed 46 defect structures with PBEsol, and then, with r²SCAN, the best at each charge that the defect held. A relaxation stops, often at its first step in the second functional, once it is predicted to gain under 4 meV more in the first or 8 meV in the second, and that gain is counted. One that runs out of steps may have up to 50 meV left. The size correction (after Kumagai and Oba) uses a static permittivity of 8.5 to 10.1 by axis.", "Only the nearest neighbours are listed, so longer bonds may be left out.", "The remaining notes are on the crystal's structure and ground state.", "The gap in r²SCAN is typically 20 to 30% too narrow, by our tests."], "caution": "Some of these results are doubtful; see the notes after them.", "structure": {"cell": {"a": 6.97, "b": 10.226, "c": 13.758, "beta": 120.36}, "sites": [["Rb", "4e", 0.1648, 0.0537, 0.4207], ["Ba", "4e", 0.1711, 0.0588, 0.9122], ["Sc", "4e", 0.4777, 0.5039, 0.7343], ["Si", "4e", 0.1155, 0.2482, 0.6229], ["Si", "4e", 0.2503, 0.7465, 0.816], ["Si", "4e", 0.3698, 0.7357, 0.058], ["O", "4e", 0.0092, 0.2478, 0.2067], ["O", "4e", 0.0998, 0.7149, 0.0048], ["O", "4e", 0.1939, 0.1072, 0.1107], ["O", "4e", 0.2408, 0.6297, 0.7364], ["O", "4e", 0.2793, 0.1275, 0.6536], ["O", "4e", 0.3014, 0.6069, 0.295], ["O", "4e", 0.4097, 0.706, 0.9498], ["O", "4e", 0.44, 0.6132, 0.5899], ["O", "4e", 0.4945, 0.1252, 0.352]], "relaxed_in": "r²SCAN", "starting_structure": "a measured one from the Crystallography Open Database"}, "values": {"host_band_gap_eV": 6.5, "stable_charges": [0, -1, -2], "further_charges_may_be_stable": true, "transition_levels": [{"charges": "0/-1", "above_valence_band_eV": null, "below_conduction_band_eV": null}, {"charges": "-1/-2", "above_valence_band_eV": 1.18, "below_conduction_band_eV": 5.32}]}, "ground_state": {"method": "r²SCAN", "program": "our DFT code", "energy_above_hull_meV_per_atom": 0, "magnetic_order": "none"}, "notes_on_the_results": {"notes": ["VASP then ran HSE06 on three of the defect's structures and on the perfect cell, with the atoms held. Those are the states that were stable in r²SCAN or might become so. The valence-band top is the perfect cell's highest level, moved by r²SCAN's step from its k-point to the true top, and the gap of 6.5 eV is HSE06's by our DFT code.", "A hybrid can put a charge's structures and spins in another order than r²SCAN does, and tends to favour bonds between anions. So any other one that r²SCAN had relaxed was to be repeated too, if by r²SCAN's differences of energy it would come within 0.2 eV of being stable in HSE06, within 0.5 eV at a charge that HSE06 hadn't yet run, or within 0.8 eV where it has more such bonds than r²SCAN's choice. That added one run, at a charge of +2, but that changes none of the stable states. Two further states at a charge of +2 and +1 were left out, since r²SCAN holds their carriers only loosely. One of them may be stable all the same.", "As the Fermi level rises through the gap, the defect's charge goes from 0 to −1, then −2. (−1/−2) lies 1.18 eV above the valence-band top and 5.32 eV below the conduction-band bottom. No positive state was found to be stable in the gap.", "At a charge of −2, its 7 nearest O (at first 2.65 to 3.16 Å away) move by up to 0.3 Å outwards. At a charge of −1, with one unpaired electron and 67% of the atoms' spin on one O, its 7 nearest O (at first 2.65 to 3.16 Å away) move by up to 0.3 Å outwards. At a charge of 0, one O atom nearby moves 1.1 Å, and then has 1 O at 1.51 Å and 1 Si at 1.70 Å, while 2 other O atoms move 0.6 to 0.9 Å.", "At a charge of 0, HSE06 leaves a force of 0.8 eV/Å, net of any in the perfect cell, on an atom, so that state might gain up to some tenths of an eV by relaxing. With self-interaction taken out, the study in r²SCAN traps a hole 2.04 eV from the valence-band top, at a charge of −1. Methods can differ by half an eV or more on such a carrier, even on one structure.", "At a charge of 0 at least one starting structure didn't settle, or rearranged the whole cell, and is left out. At a charge of 0 or above, the vacancy's holes can bond the anions around it in many ways. So further starting structures brought those anions together, or moved one towards the empty site. The most promising new structures, if any, were also relaxed in r²SCAN, and count where it finds them clearly lower. A still lower one isn't ruled out.", "The study in r²SCAN has these doubts, which the hybrid hasn't tested. With the Fermi level at the valence-band top, Rb on Ba's site and a distant vacancy of Rb together cost 1.4 eV less, so there this vacancy may turn into such a pair.", "HSE06 often makes so wide a gap too narrow, by a few tenths of an eV or, in the widest, by over 2 eV, so levels may lie further from one edge or both than is given, and one just inside the true gap may be missed.", "Separate calculations, on this crystal or similar ones, suggest that, at a charge of 0, the vacancy may have a lower structure than this search found, in which an atom of another element has left its own site for the empty one. So the values that this is estimated to change most aren't given, and others may be off by some tenths of an eV. The other values and notes are for the structures that were found, which may persist behind a barrier that wasn't calculated."]}, "run_times": {"this_property": ["Our DFT code, r²SCAN single point (60 atoms, 12 k-points): 15 s on 16 vCPUs (Intel Xeon).", "Our DFT code, HSE06 single point with band energies (60 atoms, 8 k-points, bands at 1 k-point): 5.2 min on 32 vCPUs (Intel Xeon).", "Our DFT code, r²SCAN single point with band energies (60 atoms, 36 k-points, bands at 4 k-points): 16 s on 16 vCPUs (AMD EPYC).", "Our DFT code, r²SCAN DFPT Γ-point phonons, permittivity and Born charges with their ground state (60 atoms, 12 k-points, further k-points of its own for the field's response): 4.9 min on 16 vCPUs (Intel Xeon).", "pydefect, finite-size charge corrections, 51 runs: 2 to 4 s each on 4 vCPUs, summing to 1.9 min.", "Its runs, timed or not, include those on the perfect crystal, and the semilocal search for the defect's structures."]}}